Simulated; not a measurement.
{"formula": "C24H20Cl2O2", "space_group": "P-1", "property": "electric field gradients and quadrupole couplings", "method": {"name": "r²SCAN+rVV10", "program": "dft", "known_error": "In our tests on 74 crystals, 83 quadrupole couplings of various elements lay typically 10% from the measured ones, and within 25% four times in five, though small ones can be far off."}, "notes": ["The gradients are for atoms at rest. Vzz is the tensor's principal value of largest size. A coupling is the size of eQVzz/h, for the isotope's tabulated quadrupole moment Q (Stone, IAEA, INDC(NDS)-0833, 2021). A site's number counts its element's sites in the structure's order.", "Our tests had no ²H. Where water or a CH₃, NH₃ or NH₄ group turns, a measured coupling is an average, and can be far smaller.", "The remaining notes are on the crystal's structure and ground state.", "In a crystal of molecules, the gap in r²SCAN+rVV10 was typically 35 to 45% narrower than by G₀W₀ in our tests."], "structure": {"cell": {"a": 5.885, "b": 7.557, "c": 10.866, "alpha": 82.62, "beta": 75.42, "gamma": 82.93}, "sites": [["C", "2i", 0.0515, 0.3282, 0.3353], ["C", "2i", 0.0151, 0.7662, 0.4408], ["C", "2i", 0.1215, 0.3175, 0.4487], ["C", "2i", 0.1022, 0.3238, 0.0239], ["C", "2i", 0.1145, 0.6132, 0.9001], ["C", "2i", 0.1541, 0.744, 0.6679], ["C", "2i", 0.2086, 0.1354, 0.0481], ["C", "2i", 0.2196, 0.4394, 0.9228], ["C", "2i", 0.2364, 0.7323, 0.7873], ["C", "2i", 0.2205, 0.84, 0.4411], ["C", "2i", 0.2876, 0.8283, 0.5553], ["C", "2i", 0.4574, 0.3763, 0.8438], ["H", "2i", 0.1011, 0.062, 0.1307], ["H", "2i", 0.1575, 0.3924, 0.2488], ["H", "2i", 0.2267, 0.0598, 0.966], ["H", "2i", 0.2791, 0.3746, 0.4527], ["H", "2i", 0.3225, 0.9074, 0.3543], ["H", "2i", 0.384, 0.134, 0.0649], ["H", "2i", 0.4452, 0.8845, 0.5602], ["H", "2i", 0.4042, 0.612, 0.1073], ["H", "2i", 0.4674, 0.2355, 0.8285], ["H", "2i", 0.5009, 0.4531, 0.7502], ["O", "2i", 0.4025, 0.8117, 0.792], ["Cl", "2i", 0.0742, 0.2233, 0.7002]], "relaxed_in": "r²SCAN+rVV10", "starting_structure": "a measured one from the Crystallography Open Database"}, "values": {"sites": {"C1": {"Vzz_1e21_V_per_m2": 3.57, "asymmetry": 0.06}, "C2": {"Vzz_1e21_V_per_m2": -3.73, "asymmetry": 0.45}, "C3": {"Vzz_1e21_V_per_m2": 2.41, "asymmetry": 0.3}, "C4": {"Vzz_1e21_V_per_m2": 2.42, "asymmetry": 0.22}, "C5": {"Vzz_1e21_V_per_m2": 1.8, "asymmetry": 0.65}, "C6": {"Vzz_1e21_V_per_m2": 2.28, "asymmetry": 0.35}, "C7": {"Vzz_1e21_V_per_m2": 0.89, "asymmetry": 0.57}, "C8": {"Vzz_1e21_V_per_m2": 2.32, "asymmetry": 0.31}, "C9": {"Vzz_1e21_V_per_m2": 4.93, "asymmetry": 0.14}, "C10": {"Vzz_1e21_V_per_m2": 2.52, "asymmetry": 0.3}, "C11": {"Vzz_1e21_V_per_m2": 3.42, "asymmetry": 0.03}, "C12": {"Vzz_1e21_V_per_m2": 0.67, "asymmetry": 0.33}, "H1": {"Vzz_1e21_V_per_m2": 2.81, "asymmetry": 0.06, "isotope": "2H", "quadrupole_coupling_size_MHz": 0.194, "highest_NQR_line_MHz": 0.148}, "H2": {"Vzz_1e21_V_per_m2": 2.85, "asymmetry": 0.06, "isotope": "2H", "quadrupole_coupling_size_MHz": 0.197, "highest_NQR_line_MHz": 0.151}, "H3": {"Vzz_1e21_V_per_m2": 2.74, "asymmetry": 0.03, "isotope": "2H", "quadrupole_coupling_size_MHz": 0.189, "highest_NQR_line_MHz": 0.143}, "H4": {"Vzz_1e21_V_per_m2": 2.89, "asymmetry": 0.07, "isotope": "2H", "quadrupole_coupling_size_MHz": 0.199, "highest_NQR_line_MHz": 0.153}, "H5": {"Vzz_1e21_V_per_m2": 2.82, "asymmetry": 0.07, "isotope": "2H", "quadrupole_coupling_size_MHz": 0.195, "highest_NQR_line_MHz": 0.15}, "H6": {"Vzz_1e21_V_per_m2": 2.71, "asymmetry": 0.04, "isotope": "2H", "quadrupole_coupling_size_MHz": 0.187, "highest_NQR_line_MHz": 0.142}, "H7": {"Vzz_1e21_V_per_m2": 2.87, "asymmetry": 0.04, "isotope": "2H", "quadrupole_coupling_size_MHz": 0.198, "highest_NQR_line_MHz": 0.151}, "H8": {"Vzz_1e21_V_per_m2": 2.72, "asymmetry": 0.02, "isotope": "2H", "quadrupole_coupling_size_MHz": 0.188, "highest_NQR_line_MHz": 0.142}, "H9": {"Vzz_1e21_V_per_m2": 2.81, "asymmetry": 0.04, "isotope": "2H", "quadrupole_coupling_size_MHz": 0.194, "highest_NQR_line_MHz": 0.147}, "H10": {"Vzz_1e21_V_per_m2": 2.84, "asymmetry": 0.05, "isotope": "2H", "quadrupole_coupling_size_MHz": 0.196, "highest_NQR_line_MHz": 0.149}, "O": {"Vzz_1e21_V_per_m2": -18.2, "asymmetry": 0.3, "isotope": "17O", "quadrupole_coupling_size_MHz": 11.2, "highest_NQR_line_MHz": 3.31}, "Cl": {"Vzz_1e21_V_per_m2": 34.7, "asymmetry": 0.15, "Vzz_axis": "towards a neighbouring C", "isotope": "35Cl", "quadrupole_coupling_size_MHz": 68.5, "highest_NQR_line_MHz": 34.4}}}, "ground_state": {"method": "r²SCAN+rVV10", "program": "dft", "energy_above_hull_meV_per_atom": 184, "magnetic_order": "none"}, "notes_on_the_results": {"notes": ["By Löwdin's projections, Cl's p orbital along the axis of Vzz holds 1.27 electrons, and the two across it 1.93 each on average. These counts move charge from anions to cations, so they compare only between sites with like neighbours, and to about 0.03 electron. In our tests such counts followed large changes of a gradient, but not always those of about 10%.", "The remaining notes are on the crystal's structure and ground state.", "Its volume ends 9% smaller and its cell's b ends 7% shorter than in the measured structure from which it began. The calculation leaves out thermal and zero-point expansion."]}, "run_times": {"this_property": ["r²SCAN+rVV10 single point with electric field gradients (48 atoms, 105 k-points): 17 s on 16 vCPUs (AMD EPYC).", "r²SCAN+rVV10 single point (48 atoms, 105 k-points): 28 s on 16 vCPUs (AMD EPYC).", "Together these used 12 vCPU-minutes."]}}